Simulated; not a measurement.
{"property": "migration barrier of a dopant or an impurity", "host": "InGaZnO4", "host_structure": "ordered crystalline", "guest": "Si", "defect": "interstitial Si", "charge": 4, "unpaired_electrons": 0, "choice_of_charge": "A rough first look in r²SCAN tried the charges +4, +2 and 0, and set aside +2 and 0, for which it had no lowest form that held its carriers. This one was taken as the only one left. It needn't be the stable one at a given Fermi level.", "definition": "The highest point of the lowest path that was found on which the guest can travel without end in at least one direction, counted from the defect's lowest form (a form is a relaxed local minimum), at a fixed charge and spin. As for diffusion in equilibrium, the path needn't pass through that form, though a guest that starts there has to get out of it first. The guest may take a host atom's site while that atom stays beside it (within 3.3 Å for the lowest form, unless the path has a lower one, and about 4.6 Å on the way, or 0.3 Å more in the larger cell). It leaves out the energy to form the defect, and any trapping at others.", "method": "Plane-wave PAW DFT in our DFT code, on the host's r²SCAN lattice, with the supercell fixed and all atoms free. Forms were relaxed from many starts and joined by climbing-image elastic bands, in r²SCAN at 420 eV, in 84 sites with one mean-value k-point. The search then went on from its low forms and hops in 252 sites with one mean-value k-point. In all it took 215 relaxations and 181 bands in r²SCAN. r²SCAN's barrier is from single points on the deciding structures, at 520 eV with 2×2×2 k-points. HSE06's adds to each of those the change from r²SCAN to HSE06 in the 84-site cell, where both relaxed the forms and the bands. HSE06 had no search of its own. The barrier has no spin polarisation. Single points at 420 eV, with the searches' k-points, then tested the lowest form and the highest saddle against r²SCAN's triplet and, if that lay under 2.5 eV above, against a start with opposite spins. Warnings about magnetism can come from those. A charged cell has a uniform background, and no correction, which would nearly cancel in a barrier. There is no zero-point, thermal, spin–orbit or added dispersion term.", "known_errors": "Against measured barriers of interstitials, r²SCAN missed 13 in covalent semiconductors, mostly silicon, by 0.11 eV on average (at worst 0.75 too low); 5 of H, Li and He in TiO₂, SnO₂ and In₂O₃ by 0.42 eV on average (at worst 1.15 too low); and 10 loosely measured ones, most in nitrides, by 0.43 eV on average (at worst 1.15 too low). HSE06 did about as well. None was of a halogen or in HfO₂, ZrO₂ or Al₂O₃, and a measured barrier can include trapping or be along a harder direction. The search can miss a lower form or path. A second one, with other random starts and twice the effort, moved 3 of 97 barriers by over 0.1 eV. VASP, on the same structures, came within 0.02 eV of 18 r²SCAN barriers of closed-shell defects in hosts with a gap, on average, and 0.11 at worst.", "doubts": ["Some of these results are doubtful; see the notes after them."], "migration_barrier_eV": {"r2SCAN": 1.97, "HSE06": 1.93}, "r2SCAN_barrier_is_for_travel": "along [0 1 0]", "directions": {"about": "These are r²SCAN's as relaxed, and those by extent count from form A. Directions and planes are in the conventional cell, and stand for their equivalents, which together may span more dimensions than one path does. All but the lowest had a lighter search, and so are upper bounds.", "r2SCAN_barriers_by_extent_of_travel_eV": {"along [0 1 0]": 1.97, "within the (0 0 1) plane": 2.41, "in all three dimensions": 3.04}}, "path": {"about": "Structures and energies here are r²SCAN's as relaxed, before the final single points, and energies count from form A. A letter stands for all of a form's copies by symmetry, and a hop may be taken either way. Up to five of the lowest forms are listed, with those on the path. Other atoms than those named may lie well off their sites.", "forms": {"A": {"r2SCAN_energy_eV": 0.0, "is": "Si between the sites. Nearest to the guest are 4 O at 1.63 to 1.64 Å."}, "B": {"r2SCAN_energy_eV": 0.31, "is": "Si between the sites. Nearest to the guest are 4 O at 1.62 to 1.64 Å."}, "C": {"r2SCAN_energy_eV": 0.34, "is": "Si between the sites. Nearest to the guest are 4 O at 1.62 to 1.64 Å."}, "D": {"r2SCAN_energy_eV": 0.4, "is": "Si on a site of Zn, with a displaced Zn atom 2.7 Å from it. Nearest to the guest are 4 O at 1.65 to 1.77 Å and 1 O at 2.07 Å."}, "E": {"r2SCAN_energy_eV": 0.45, "is": "Si 0.5 Å from a site of Ga, with a displaced Ga atom 2.9 Å from it. Nearest to the guest are 4 O at 1.63 to 1.67 Å."}, "F": {"r2SCAN_energy_eV": 0.81, "is": "Si between the sites. Nearest to the guest are 4 O at 1.63 to 1.66 Å."}, "G": {"r2SCAN_energy_eV": 1.16, "is": "Si between the sites. Nearest to the guest are 5 O at 1.65 to 1.80 Å."}}, "hops": [{"hop": 1, "between": ["F", "A"], "largest_moves": "Si by 1.4 Å", "r2SCAN_energies_along_it_eV": [0.81, 1.12, 1.97, 1.13, 0.26, 0.0], "is_the_highest": true}, {"hop": 2, "between": ["G", "F"], "largest_moves": "O by 0.7 Å and Si by 0.6 Å", "r2SCAN_energies_along_it_eV": [1.16, 1.24, 1.15, 0.9, 0.81]}], "a_sequence_of_hops_that_repeats": [1, 2, 2, 1], "at_the_highest_saddle": "Nearest to the guest are 3 O at 1.65 to 1.66 Å and 2 O at 1.96 to 2.04 Å."}, "r2SCAN_as_relaxed_by_sites_in_the_supercell_eV": {"84": 1.83, "252": 1.97, "84, for the larger cell's form and saddle": 1.83}, "structures": {"about": "The cells are the host's r²SCAN ones. The atoms are those within 4.5 Å of the guest, in Å from it, as r²SCAN relaxed them. The saddle needn't lie beside the lowest form.", "space_group": "P2/m (10)", "conventional_cell_ang": [[5.758, 0.0, 0.0], [0.0, 3.296, 0.0], [-2.003, 0.0, 8.598]], "supercell_ang": [[7.76, 9.887, -8.598], [7.76, -9.887, -8.598], [-9.513, 9.887, -8.598]], "lowest_form": ["Si 0.00 0.00 0.00", "O 1.56 0.00 0.49", "O 0.09 0.00 -1.63", "O -0.82 -1.34 0.47", "O -0.82 1.34 0.47", "In -0.06 0.00 2.61", "Zn -1.09 1.82 -1.74", "Zn -1.09 -1.82 -1.74", "Ga 2.02 0.00 -1.89", "O 0.97 1.77 2.66", "O 0.97 -1.77 2.66", "O -2.12 0.00 2.72", "In 2.84 1.69 1.57", "In 2.84 -1.69 1.57", "O 2.80 -1.63 -1.71", "O 2.80 1.63 -1.71", "In -0.01 3.33 1.54", "In -0.01 -3.33 1.54", "In -2.98 -1.63 1.52", "In -2.98 1.63 1.52", "O 1.87 3.26 0.41", "O 1.87 -3.26 0.41", "O 0.05 -3.31 -1.83", "O 0.05 3.31 -1.83", "O -2.97 -1.65 -1.70", "O -2.97 1.65 -1.70", "O -3.85 0.00 0.40", "Ga 1.89 -3.29 -1.54", "Ga 1.89 3.29 -1.54", "Ga -3.89 0.00 -1.55", "O 1.81 0.00 -3.78", "O -0.85 1.60 -3.80", "O -0.85 -1.60 -3.80", "Ga 0.00 0.00 -4.30"], "highest_saddle": ["Si 0.00 0.00 0.00", "O 1.42 0.70 0.47", "O -0.12 0.36 -1.61", "O -1.35 -0.86 0.42", "O 0.96 -1.71 0.05", "O -1.01 1.70 0.48", "In -0.54 0.85 2.48", "Zn -1.54 -1.20 -1.86", "Ga 1.73 0.68 -2.01", "O 0.51 -0.97 2.57", "Zn -1.32 2.24 -1.50", "In -0.47 -2.62 1.53", "In 2.46 -0.96 1.58", "O 2.54 -0.95 -1.97", "Ga 1.44 -2.50 -1.73", "O -0.40 -2.70 -2.06", "O 0.66 2.51 2.65", "In 2.49 2.36 1.52", "O -2.59 0.64 2.70", "In -3.38 -0.99 1.47", "O 2.48 2.30 -1.79", "O -3.40 -1.02 -1.75", "O 1.45 0.68 -3.88", "O -1.25 -0.96 -3.90", "In -0.35 3.94 1.43", "O 1.54 3.93 0.34", "O -0.33 3.86 -1.84", "In -3.35 2.25 1.45", "O -3.25 2.25 -1.71", "O -4.27 0.64 0.35", "O 3.39 0.68 2.61", "O -2.36 -2.57 2.57", "Ga -0.36 0.62 -4.36", "O 4.30 -1.01 0.47", "O -1.38 -4.24 0.47", "O -1.19 2.17 -3.75"]}, "notes_on_the_results": {"doubts": ["In r²SCAN a form with the displaced host atom further from the guest, or the host further rearranged, lies up to 0.4 eV below the lowest compact form. It isn't the zero here, so the barrier may be too low by that much, or the defect may break up before it travels."]}, "warnings_in_any_run_including_those_set_aside": {"cutoff_below_recommended": "The cutoff of 420 eV is below the recommended 500 eV.", "lost_moment": "An atom or the cell lost its initial magnetic moment.", "neb_end_point": "The first end point is at least 0.348 eV higher than another geometry on the same side of the energy maximum, so the barrier from this end point is underestimated.", "barrier_in_doubt": "The path is highest at an end point, so it has no barrier, to the accuracy of force_tolerance."}, "run_times": ["a first look at one charge, with several r²SCAN relaxations side by side, in our DFT code (85 atoms): 308 s on 16 vCPUs (AMD EPYC).", "a stretch of the search, which is many r²SCAN relaxations and elastic bands, in our DFT code, 6 runs (85 to 253 atoms): 966 to 6,328 s each on 16 vCPUs (AMD EPYC).", "r²SCAN single point, in our DFT code, 2 runs (85 atoms): 22 s each on 16 vCPUs (AMD EPYC).", "r²SCAN single point, at the higher cutoff and on the finer mesh, in our DFT code, 4 runs (253 atoms): 282 to 330 s each on 16 vCPUs (AMD EPYC).", "relaxations in r²SCAN and then in HSE06, in our DFT code (85 atoms): 87 s on 16 vCPUs (AMD EPYC).", "elastic bands in r²SCAN and then in HSE06, with their ends' relaxations, in our DFT code, 3 runs (85 atoms): 304 to 507 s each on 16 vCPUs (AMD EPYC).", "HSE06 single point, in our DFT code (85 atoms): 58 s on 16 vCPUs (AMD EPYC).", "r²SCAN single points that test a closed shell against spin-polarised states, in our DFT code, 3 runs (85 to 253 atoms): 52 to 625 s each on 16 vCPUs (AMD EPYC)."]}